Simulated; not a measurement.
{"formula": "Ni2Cu8Au", "space_group": "C2/m", "property": "relaxed structure and formation energy", "method": {"name": "r²SCAN", "program": "dft", "known_error": "On alloys and other crystals with few anions or none in our tests, it missed measured formation enthalpies by 0.05 eV per atom and volumes by 1.5% on average. Its competing phases and elements may have used any of our builds. Put on one zero, their energies agreed within 0.13 meV per atom in nine of ten, but about one magnetic run in fifty ended in another state."}, "notes": ["A learned potential took the relaxation's first steps, and DFT finished it. No distortion of lower symmetry was looked for, except any that an order of spins or orbitals brings, so the crystal may be unstable against one.", "The values with spin–orbit coupling rest on a further run, with no atom moved. All the others leave it out.", "The hull is built from a list of measured and predicted phases of these elements, in the same method. Most of those were relaxed by a learned potential and then loosely by DFT, which in a few left the potential's cell as it was.", "In our tests the cohesive energies of 22 transition metals missed by 0.4 eV per atom on average, and a compound carries its elements' errors in proportion.", "The states at the Fermi level are averaged over about 0.1 eV.", "A label such as Cu1 counts that element's sites, in the structure's order.", "The formation energy is relative to ferromagnetic fcc Ni, fcc Cu and fcc Au.", "Our list of phases has no other structure of this formula, so none was compared."], "values": {"formation_energy_eV_per_atom": 0.017, "energy_above_hull_meV_per_atom": 32, "cohesive_energy_eV_per_atom": 3.97, "band_gap_eV": 0.0, "states_at_fermi_level_per_eV_per_atom": 0.42, "unenhanced_sommerfeld_coefficient_mJ_per_K2_per_mol_of_atoms": 1.0, "density_g_per_cm3": 10.51, "volume_Å3_per_atom": 11.81, "magnetic_order": "none", "formation_energy_with_spin_orbit_eV_per_atom": 0.013, "band_gap_with_spin_orbit_eV": 0.0, "states_at_fermi_level_with_spin_orbit_per_eV_per_atom": 0.43, "dimensions_of_bonding": 3, "is_polar": false, "nearest_neighbours_Å": {"Cu–Cu": 2.46, "Ni–Cu": 2.46, "Cu–Au": 2.61}, "neighbours": {"Ni": "10 Cu at 2.46 to 2.55 Å and 2 Ni at 2.52 Å [cuboctahedron]", "Cu1": "8 Cu at 2.47 to 2.63 Å, 3 Ni (1 at 2.50 and 2 at 2.52 Å) and 1 Au at 2.63 Å [cuboctahedron]", "Cu2": "8 Cu at 2.46 to 2.59 Å, 3 Ni at 2.55 Å and 1 Au at 2.62 Å [cuboctahedron]", "Cu3": "7 Cu at 2.46 to 2.70 Å, 3 Ni (1 at 2.46 and 2 at 2.48 Å) and 2 Au at 2.63 Å [cuboctahedron]", "Cu4": "9 Cu at 2.47 to 2.70 Å, 1 Ni at 2.50 Å and 2 Au at 2.61 Å [cuboctahedron]", "Au": "12 Cu (4 at 2.61, 2 at 2.62 and 6 at 2.63 Å) [cuboctahedron]"}, "shortest_distances_of_other_pairs_Å": {"Au–Au": 3.6, "Ni–Au": 3.62}, "lowest_mixture_of_other_formulas": [{"formula": "Cu", "share_of_atoms": 0.455}, {"formula": "Cu3Au", "space_group": "Pm-3m", "share_of_atoms": 0.364, "formation_energy_eV_per_atom": -0.041, "structure_is_from": "the Materials Project"}, {"formula": "Ni", "share_of_atoms": 0.182}], "energy_above_that_mixture_meV_per_atom": 32}, "structure": {"cell": {"a": 13.078, "b": 3.604, "c": 5.709, "beta": 105.06}, "sites": [["Ni", "4i", 0.2712, 0, 0.3659], ["Cu", "4i", 0.0957, 0, 0.4654], ["Cu", "4i", 0.1864, 0, 0.9101], ["Cu", "4i", 0.3572, 0, 0.8042], ["Cu", "4i", 0.4498, 0, 0.2826], ["Au", "2a", 0, 0, 0]], "relaxed_in": "r²SCAN", "before_relaxation": {"source": "a calculated one from the Alexandria database", "space_group": "C2/m", "cell": {"a": 13.228, "b": 3.641, "c": 5.823, "beta": 105.36}, "sites": [["Ni", "4i", 0.2715, 0, 0.3658], ["Cu", "4i", 0.0957, 0, 0.4653], ["Cu", "4i", 0.1862, 0, 0.9101], ["Cu", "4i", 0.3569, 0, 0.8038], ["Cu", "4i", 0.4502, 0, 0.2826], ["Au", "2a", 0, 0, 0]]}}, "notes_on_the_results": {"notes": ["No lower state came from starting with parallel or opposed spins. The first, coarse run had moments, which died in the relaxation."]}, "run_times": {"relaxation_and_ground_state": ["The learned potential PET-OMat, first guess at the structure, which DFT may not use (11 atoms): 8 s on 4 vCPUs (Intel Xeon).", "r²SCAN single point, 4 runs (11 atoms): from 13 s to 16 s (both of those: 240 k-points, light settings) on 4 vCPUs (AMD EPYC), summing to 58 s.", "r²SCAN single point, 9 runs: from 9 s (11 atoms, 240 k-points, spin-polarised, light settings) to 47 s (22 atoms, 144 k-points, spin-polarised, light settings) on 16 vCPUs, summing to 3.1 min.", "r²SCAN relaxation, 3 runs (11 atoms, 5 steps): from 31 s (756 k-points) to 49 s (336 k-points, spin-polarised) on 16 vCPUs (Intel Xeon), summing to 1.9 min.", "r²SCAN single point with band energies (11 atoms, 405 k-points, bands at 501 k-points): 15 s on 16 vCPUs (AMD EPYC).", "r²SCAN single point with density of states (11 atoms, 196 k-points, 1,568-point k-mesh for the density of states): 13 s on 16 vCPUs (AMD EPYC).", "r²SCAN+SOC single point with density of states (11 atoms, 196 k-points, 1,568-point k-mesh for the density of states): 50 s on 16 vCPUs (AMD EPYC).", "Together these used 1.8 vCPU-hours."]}}